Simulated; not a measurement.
{"material": "amorphous In₅₃Ga₂₁Zn₁₆Sn₁₀ oxide", "nominal_atomic_percent": {"Ga": 8.5, "In": 21.46, "O": 59.51, "Sn": 4.05, "Zn": 6.48}, "how_its_cells_were_made": "The learned potential PET-MAD-S 1.6 cooled 6 melts of about 100 atoms (starting temperature 3000 to 3600 K) at 66 to 200 K/ps, with its pressure corrected to DFT's, to 45% of their starting temperature, and then to 300 K in a few ps. VASP, in r²SCAN+rVV10 without spin, then relaxed each glass's atoms and volume at 0 K. Springs kept the hot anions from pairing. So fast a quench leaves more disorder than a real glass has, and the composition may really crystallise or unmix.", "cell": "Number 5 of 6. One cell's values scatter about the glass's.", "atoms_in_the_cell": {"Ga": 9, "In": 21, "O": 59, "Sn": 4, "Zn": 6}, "structure": {"method": "A learned potential's quench, last relaxed in r²SCAN+rVV10 by our DFT code.", "cubic_cell_side_angstrom": 10.932, "positions_angstrom": {"Ga": [[1.07, 9.11, 7.46], [2.29, 0.01, 2.79], [6.75, 6.25, 2.07], [4.69, 7.82, 5.79], [4.61, 1.63, 8.33], [0.25, 0.83, 0.75], [1.11, 3.91, 1.69], [6.71, 4.06, 4.39], [4.48, 4.58, 6.99]], "In": [[7.32, 1.08, 10.17], [3.73, 2.42, 4.03], [6.16, 4.11, 10.03], [9.21, 0.41, 3.1], [3.92, 8.14, 8.5], [3.42, 5.83, 0.26], [6.82, 9.32, 4.26], [9.23, 0.41, 7.14], [9.87, 9.49, 10.12], [1.82, 0.76, 8.67], [0.77, 1.04, 5.2], [6.21, 8.93, 0.47], [3.72, 2.29, 0.66], [9.25, 4.05, 8.78], [1.46, 7.75, 4.66], [9.2, 3.74, 1.12], [6.86, 9.46, 8.01], [0.46, 6.4, 10.01], [7.11, 6.27, 6.82], [2.17, 9.15, 0.08], [9.64, 8.13, 1.89]], "O": [[0.13, 2.65, 0.69], [4.18, 4.12, 10.63], [0.49, 0.01, 7.1], [7.14, 0.28, 3.65], [10.88, 5.28, 7.98], [2.72, 0.65, 4.57], [8.49, 10.59, 9.0], [5.27, 3.32, 8.18], [6.83, 10.83, 0.87], [3.53, 7.06, 4.56], [6.48, 5.93, 0.27], [9.04, 2.45, 7.5], [5.86, 2.34, 0.5], [10.9, 7.23, 3.27], [4.69, 9.44, 4.36], [7.45, 5.13, 8.62], [8.56, 6.19, 2.42], [2.73, 3.33, 2.32], [4.77, 6.54, 7.27], [5.79, 2.55, 3.89], [6.44, 7.53, 5.25], [2.0, 0.17, 0.95], [4.07, 9.0, 0.94], [0.76, 5.72, 5.12], [0.52, 0.74, 3.1], [3.33, 1.06, 7.12], [2.36, 9.64, 8.92], [3.59, 6.43, 2.16], [2.62, 7.22, 9.9], [0.29, 8.21, 0.39], [8.26, 2.18, 2.16], [5.74, 8.43, 9.5], [8.14, 7.64, 8.12], [4.19, 1.02, 2.36], [3.37, 1.53, 9.75], [2.55, 8.68, 6.41], [9.6, 1.04, 5.12], [0.18, 0.33, 9.86], [6.1, 4.64, 5.99], [6.14, 8.02, 2.41], [0.5, 2.94, 5.97], [10.57, 4.28, 2.71], [1.45, 5.18, 0.43], [8.54, 4.13, 4.53], [5.85, 5.13, 3.16], [7.98, 9.87, 6.24], [8.87, 9.19, 3.53], [8.35, 8.27, 0.17], [2.81, 4.65, 7.85], [10.91, 8.14, 8.69], [9.57, 5.35, 10.51], [0.01, 8.46, 6.04], [3.4, 4.11, 5.25], [6.05, 0.54, 8.63], [4.99, 9.27, 7.0], [2.19, 9.1, 3.07], [8.16, 2.99, 10.28], [8.99, 6.56, 5.65], [9.82, 10.56, 1.18]], "Sn": [[6.32, 1.39, 2.26], [1.41, 4.56, 6.55], [9.85, 5.67, 4.0], [4.04, 8.26, 2.82]], "Zn": [[3.95, 5.31, 3.74], [7.91, 6.67, 9.93], [3.68, 10.42, 5.98], [9.95, 7.03, 7.34], [9.19, 8.57, 5.34], [9.41, 2.94, 5.67]]}}, "density": {"method": "The volume that VASP's r²SCAN+rVV10 gave after the learned potential's quench.", "known_error": "It was 4% from the measured density (root mean square) in 45 oxide glasses and dense films.", "g_per_cm3": 6.16}, "thermal_conductivity": {"method": "Calculated by the harmonic theory of Allen and Feldman, in r²SCAN+rVV10 without spin, by our plane-wave PAW DFT code. That relaxed the cell's atoms again at its volume, to 0.003 eV/Å, and found its force constants by perturbation theory, at 500 eV and Γ. They were interpolated to 4×4×4 wavevectors, with the long-ranged forces of the Born charges. A mode's diffusivity sums its couplings to the others by the heat flux, and we gave that sum's delta function a Gaussian's standard deviation of 1 meV, which is four spacings of the lower half of the modes. The modes have Bose–Einstein statistics, and the structure is frozen at every temperature. Anharmonicity, the long free paths of sound waves, any electrons' heat and a film's interfaces are left out.", "known_error": "It usually reads low, and it failed its check on films. For about 55 bulk oxide glasses at room temperature, it gave a median 0.8 of the measured value, and 0.65 to 1.1 for eight in ten. About a quarter of those were measured as diffusivities, which we multiplied by our own heat capacities. For 19 oxide and nitride films the median was 0.8 too, but that range was 0.5 to 1.6, and it predicted the changes between one laboratory's films no better than assuming none. In–Zn and In–Ga–Zn oxides read 0.45 to 0.75, and no oxide of Hf or Zr could be checked. Other temperatures are nearly unchecked, and the cold values can be much lower still, as Si₃N₄'s was at 100 K.", "at_300_k_w_per_m_k": 0.754, "along_x_y_and_z_at_300_k_w_per_m_k": [0.787, 0.718, 0.758], "by_temperature_w_per_m_k": {"100 K": 0.423, "150 K": 0.557, "200 K": 0.649, "250 K": 0.711, "300 K": 0.754, "400 K": 0.806, "500 K": 0.833, "600 K": 0.85}}, "dielectric_response": {"method": "Perturbation theory in r²SCAN+rVV10 by our DFT code, on a shifted 2×2×2 mesh, with the ions' part from the harmonic modes at Γ. One soft mode can dominate that part in a cell.", "known_error": "These weren't themselves checked against measurements. In 356 oxide cells both constants were a median 2% above those of a method in VASP, whose static constant erred by about 25% against measured oxides. That one was 1.6 to 1.8 times too high for five of nine films with much La or Zr, and only 0.4 to 0.6 of the four highest measured constants, those of Nb₂O₅, SrTa₂O₆, LaLuO₃ and a bismuth borate.", "electronic_dielectric_constant": 4.15, "static_dielectric_constant": 12.5, "mean_born_charges_e": {"Ga": 2.92, "In": 3.23, "O": -2.08, "Sn": 3.92, "Zn": 2.12}}, "notes_on_the_results": {"remarks": ["1 of the 6 melts showed Bragg peaks at first, and ended amorphous only when cooled again, faster."]}, "run_times": ["r²SCAN+rVV10 relaxation, perturbation theory with a field and Allen–Feldman sums in our DFT code (99 atoms): 483 s on 16 vCPUs (AMD EPYC)."]}